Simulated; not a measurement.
{"property": "capture of carriers at a defect's level", "host": "diamond", "formula": "C", "space_group": "Fd-3m", "defect": "N on a site of C next to Sn on a site of C", "symbol": "N_C–Sn_C", "level": "(0/-1)", "series": ["Capture at the levels of N_C–Sn_C in diamond", "Capture at the (0/-1) level of N_C in diamond, alone and with a neighbouring defect", "Capture at the (0/-1) level of Sn_C in diamond, alone and with a neighbouring defect"], "method": "Every value is calculated by DFT, and not measured, in our plane-wave PAW DFT code. Each is under its method's name: the screened hybrid HSE06; DD-r²SCAN, which is r²SCAN with a share of 1/ε∞ = 0.173 of unscreened exact exchange; the middle-range hybrid HISS; or plain r²SCAN, whose gap is too narrow. The cell has 216 sites, on r²SCAN's lattice, with a shifted 2×2×2 k-mesh and smooth cutoffs centred on 480 eV (HSE06 and HISS) and 510 eV (DD-r²SCAN and r²SCAN). Each charge's start came from a search of many sites, shapes and spins in r²SCAN and HSE06, on an earlier build. HSE06 relaxed those starts. To find two states that a downhill path joins, one charge's structure is then given the other charge and relaxed. Each method relaxed both states at those spins, and followed each along the line through the minima, with closed shells kept unpolarised. Lower electronic states were searched for at both minima's structures, and not at the other points. The points take a looser SCF tolerance than the default, which moved a test's energy by under 0.2 meV. Where the carrier leaves its orbital on the defect, the difference of the two curves is extended as a straight line. Levels have Kumagai and Oba's correction (Phys. Rev. B 89, 195205), and count from that method's own band edges. Cross-sections follow Alkauskas, Yan and Van de Walle (Phys. Rev. B 90, 075202), on each method's anharmonic curves. All take HSE06's electron–phonon coupling with the bands within 26 meV of the edge, uncorrected for the cell's charge, and a point charge's Sommerfeld factor at HSE06's harmonic mean mass. That analysis is by our own code. There is no spin–orbit coupling, dispersion term, vibrational entropy or narrowing of the gap by vibrations.", "lab_check": {"result": "This kind missed most of the marks that were set before it was compared with measurements. Only its levels passed. The figures are HSE06's, mostly for Si, Ge and GaN, and no gate oxide or silicon nitride was checked.", "levels": "Passed in HSE06 and DD-r²SCAN, and missed in the other two. 55 of 57 were found, and missed by 0.13 eV on average (10% of the gap), and by up to 0.67. DD-r²SCAN's missed by 0.13, HISS's by 0.18 and r²SCAN's by 0.28. Differences within a host missed by 0.14 eV, which is 90% of their mean size, though those over 0.2 eV had the right sign in 93% of pairs. The only three in oxides (Ga₂O₃ and ZnO) were all about 0.4 eV too shallow (34 to 71% of their depth). HSE06's gaps of GaN and AlN are 8% too narrow, and the other hybrids' 5 to 16% too wide. Oxides' gaps may be further off.", "relaxation_energies": "Missed. 20 were too large by 0.17 eV on average (53% of the measured mean), as an offset and not a factor, and the other hybrids' were larger still. In GaN about 0.07 eV of that comes from how the measured ones are defined. Changes within a host were good to 28%, and those over 0.1 eV had the right sign in 96% of pairs. Ten phonon energies were 37% too low, largely as they leave out the ions beyond the cell.", "light": "Missed. All 16 energies were too low, by 0.45 eV on average (17%; DD-r²SCAN's missed by 12% and HISS's by 11%) and by up to 1.3 in ZnO, though changes over 0.2 eV within a host all had the right sign. Ten widths in GaN were within 11% on average, but their order was unreliable.", "cross_sections": "Missed badly. 30 of 44 got a value. The 16 that release under three times their relaxation energy were off by a median factor of 10, and by up to 10⁵. The other 14 were off by a median factor of about 6,000, and by up to 10¹⁰ or more, nearly all too low, as were all 7 at attractive centres.", "barriers": "Missed. The cross-sections' own had a value for only 11, which missed by 0.02 eV on average, or as much as their size. Of the 16 classical barriers on the curves, 8 were under 0.1 eV, and the rest were 0.12 to 2.3 eV. So a high barrier or a small cross-section here doesn't show that the real capture is slow."}, "known_error": "A random sample, of 69 levels of 25 defects, was repeated in HSE06 in a cell about twice as large, at one k-point. In gaps over 2 eV the levels moved by 0.3% of the gap on average, the relaxation energies by 1.5% of their mean and the barriers by 5% of theirs. In narrower gaps those were 1.3%, 7% and 27%, the last mostly in a few cases. Cross-sections typically moved under twofold, but at worst by over 10⁵ (in Ge). By the later, fuller set of those repeats, about one in nine distances between the minima, and one in seven Huang–Rhys factors, moved by 10% or more. Searching 26 crossings in all coordinates changed their barriers by about 20% of their mean, and lowered 5 by over 0.1 eV. In a small cell, VASP's HSE06 repeated 172 sums of the two relaxation energies to 0.3% of their mean in the wider gaps, and to 0.5% in the narrower. In one more it ended in another electronic state, and was 55% higher. A barrier that rests on an extended curve is rough. Searching 61 defects again, with three times the random moves, found a lower state at 7 of their 183 stable charges (4%).", "definitions": "Q is the mass-weighted distance along the straight line from the higher charge's minimum (x = 0) to the lower's (x = 1). A charge's relaxation energy is its energy at the other's structure above its own minimum. Its phonon energy is from the cell's curvature along Q about that minimum, and its Huang–Rhys factor counts the phonons in its relaxation. A barrier on the curves is the least classical energy at which the two states meet, with the carrier at its band's edge. Tunnelling or a crossing off the line can make a real activation energy far lower, and a repulsive centre's field adds to it. Marcus's is (released − λ)²/4λ, for the mean relaxation energy λ, where the two are within twofold. A capture is inverted if it releases more than the final charge's relaxation energy. Light's energies are vertical ones, between the level and that band's edge. They're given where they lie in the gap and both charges keep the carrier on the defect, and don't show that it glows. A width is at half height, for a Gaussian. It takes one vibration along the line for all those in the cell, and so is narrower than they would give wherever soft and stiff ones both take part. A cross-section is for direct capture by many phonons alone, into one final structure, and is the coefficient over √(3kT/m), with the density-of-states mass. It leaves out capture through excited or hydrogen-like states, other vibrations, Auger capture and light, so a real one can be far larger. The carrier is taken to be in its band, though many oxides trap holes by themselves. A host's atom between the sites, with an empty site beside it, has sometimes just swung aside by about 1 Å, with its bonds whole. A small v is a vacancy.", "band_gap_eV": {"HSE06": 5.3, "DD-r²SCAN": 5.59, "HISS": 6.02, "r²SCAN": 4.36}, "level_above_valence_band_eV": {"HSE06": 3.83, "DD-r²SCAN": 4.01, "HISS": 4.29, "r²SCAN": 3.3}, "distance_between_the_minima_u½Å": {"HSE06": 2.53, "DD-r²SCAN": 2.57, "HISS": 2.59, "r²SCAN": 2.52}, "longest_move_of_an_atom_Å": {"HSE06": 0.23, "DD-r²SCAN": 0.23, "HISS": 0.24, "r²SCAN": 0.23}, "states": [{"charge": 0, "net_spin_μB": 1, "structure_in_HSE06": "One N lies 0.47 Å from a 4-fold site of C, with 2 C at 1.41 Å and 1 Sn at 1.85 Å. One Sn lies on a 4-fold site of C, with 1 N at 1.85 Å and 3 C at 1.88 to 1.92 Å. Those two atoms are 1.85 Å apart.", "relaxation_energy_eV": {"HSE06": 0.84, "DD-r²SCAN": 0.88, "HISS": 0.94, "r²SCAN": 0.8}, "phonon_energy_meV": {"HSE06": 34, "DD-r²SCAN": 34, "HISS": 35, "r²SCAN": 33}, "Huang_Rhys_factor": {"HSE06": 25.0, "DD-r²SCAN": 26.0, "HISS": 27.0, "r²SCAN": 24.0}}, {"charge": -1, "net_spin_μB": 0, "structure_in_HSE06": "One N lies 0.67 Å from a 4-fold site of C, with 2 C at 1.35 Å and 1 Sn at 1.84 Å. One Sn lies 0.32 Å from a 4-fold site of C, with 1 N at 1.84 Å and 8 C at 1.90 to 2.54 Å. Those two atoms are 1.84 Å apart.", "relaxation_energy_eV": {"HSE06": 0.75, "DD-r²SCAN": 0.77, "HISS": 0.82, "r²SCAN": 0.69}, "phonon_energy_meV": {"HSE06": 34, "DD-r²SCAN": 35, "HISS": 35, "r²SCAN": 34}, "Huang_Rhys_factor": {"HSE06": 22.0, "DD-r²SCAN": 22.0, "HISS": 24.0, "r²SCAN": 20.0}}], "electron_capture": {"reaction": "N_C–Sn_C(0) + e⁻ → N_C–Sn_C(-1)", "centre": "neutral", "energy_released_eV": {"HSE06": 1.47, "DD-r²SCAN": 1.58, "HISS": 1.73, "r²SCAN": 1.06}, "Marcus's_barrier_eV": {"HSE06": 0.15, "DD-r²SCAN": 0.17, "HISS": 0.2, "r²SCAN": 0.03}, "emitted_light_eV": {"HSE06": 0.72, "DD-r²SCAN": 0.81, "HISS": 0.9, "r²SCAN": 0.37}, "its_width_at_0_K_eV": {"HSE06": 0.32, "DD-r²SCAN": 0.32, "HISS": 0.34, "r²SCAN": 0.29}, "absorbed_light_that_frees_the_carrier_eV": {"HSE06": 2.31, "DD-r²SCAN": 2.46, "HISS": 2.67, "r²SCAN": 1.86}, "direct_multiphonon_cross_section_at_300_K_cm²": {"HSE06": 1.1e-18, "DD-r²SCAN": 7.2e-20, "HISS": 4.6e-20, "r²SCAN": 8.8e-16}, "its_range_among_the_hybrids_in_decades": 1.4, "in_HSE06": {"coupling_eV_per_u½Å": 0.029, "coupling_taken_at": "N_C–Sn_C(-1)", "Sommerfeld_factor_at_300_K": 1.0, "coefficient_at_300_K_cm³_per_s": 1.8e-11, "cross_section_cm²": {"150 K": 1.3e-19, "450 K": 6.2e-18}, "its_activation_energy_near_300_K_eV": 0.11}}, "hole_capture": {"reaction": "N_C–Sn_C(-1) + h⁺ → N_C–Sn_C(0)", "centre": "attractive", "energy_released_eV": {"HSE06": 3.83, "DD-r²SCAN": 4.01, "HISS": 4.29, "r²SCAN": 3.3}, "barrier_rests_on_an_extended_curve_in": "HSE06, DD-r²SCAN, HISS and r²SCAN", "barrier_on_the_curves_eV": {"HSE06": "over 2.5", "DD-r²SCAN": "over 2.5", "HISS": "over 2.5", "r²SCAN": "over 2.5"}, "Marcus's_barrier_eV": {"HSE06": "over 2.5", "DD-r²SCAN": "over 2.5", "HISS": "over 2.5", "r²SCAN": 2.19}, "emitted_light_eV": {"HSE06": 2.99, "DD-r²SCAN": 3.13, "HISS": 3.35, "r²SCAN": 2.5}, "its_width_at_0_K_eV": {"HSE06": 0.38, "DD-r²SCAN": 0.39, "HISS": 0.41, "r²SCAN": 0.36}, "absorbed_light_that_frees_the_carrier_eV": {"HSE06": 4.57, "DD-r²SCAN": 4.78, "HISS": 5.12, "r²SCAN": 3.99}, "doubts_on_the_cross_section": "In HSE06 the capture releases over three times its relaxation energy, where one vibration gives far too little, and other routes usually take over. An attractive centre often captures much faster through its hydrogen-like states.", "direct_multiphonon_cross_section_at_300_K_cm²": {"HSE06": "under 1e-24", "DD-r²SCAN": "under 1e-24", "HISS": "under 1e-24", "r²SCAN": "under 1e-24"}, "in_HSE06": {"coupling_eV_per_u½Å": 0.052, "coupling_taken_at": "N_C–Sn_C(0)", "Sommerfeld_factor_at_300_K": 16.0}}, "agreement_between_methods": {"the_level_lies": {"in the gap's upper half": "HSE06, DD-r²SCAN, HISS and r²SCAN"}, "the_lower_barrier_on_the_curves_is": {"the electron's": "HSE06, DD-r²SCAN, HISS and r²SCAN"}, "the_electron's_capture_is": {"inverted": "HSE06, DD-r²SCAN, HISS and r²SCAN"}, "the_hole's_capture_is": {"inverted": "HSE06, DD-r²SCAN, HISS and r²SCAN"}, "range_of_λ_among_the_hybrids_as_percent_of_its_mean": 11}, "atoms_in_HSE06": {"orbital_that_takes_the_carrier": "By Löwdin's projections at x = 0.5 and one k-point, which can make like atoms differ, it has 48% on C6 (mostly p) and 20% on N1 (mostly p), and 5% on the half of the atoms that is furthest from the defect.", "bonds_and_near_distances_that_change_most_Å_from_0_to_-1": ["C6–Sn1 2.609 → 2.314", "N1–C6 2.01 → 2.21", "C5–Sn1 1.919 → 2.008", "C7–Sn1 2.581 → 2.514", "C8–Sn1 2.581 → 2.514", "C1–N1 1.410 → 1.351", "C2–N1 1.410 → 1.351"], "columns": "atom | place at x = 0, in Å from the defect's middle | move to x = 1, in Å | moments at x = 0 and 1, in μB", "nearest_atoms": ["N1 | -0.46 0.67 0.46 | 0.06 0.21 -0.06 | 0.19 0.00", "Sn1 | 0.46 -0.67 -0.46 | -0.14 0.00 0.14 | 0.03 0.00", "C1 | 0.53 1.26 1.27 | 0.01 0.07 -0.02 | 0.01 0.00", "C2 | -1.27 1.26 -0.53 | 0.02 0.07 -0.01 | 0.01 0.00", "C3 | 1.60 -1.75 0.57 | 0.00 0.00 -0.01 | 0.00 0.00", "C4 | -0.57 -1.75 -1.60 | 0.01 0.00 0.00 | 0.00 0.00", "C5 | 1.58 0.40 -1.58 | -0.05 -0.04 0.05 | 0.00 0.00", "C6 | -1.39 -0.86 1.39 | 0.07 -0.05 -0.07 | 0.44 0.00", "C7 | 0.56 -2.54 1.32 | 0.01 -0.02 0.00 | 0.01 0.00", "C8 | -1.32 -2.54 -0.56 | 0.00 -0.02 -0.01 | 0.01 0.00"]}, "curves_in_HSE06": {"columns": "x | Q in u½Å | the cell's energy in eV above its own minimum, of N_C–Sn_C(0) | of N_C–Sn_C(-1). Brackets mark a point that the curve leaves out, as one charge's electrons are changing their state there or before it, and a dash one that wasn't obtained.", "points": ["-1.67 | -4.23 | 2.593 | (4.241)", "-1.23 | -3.11 | 1.401 | 3.077", "-0.82 | -2.06 | 0.607 | 2.156", "-0.40 | -1.02 | 0.146 | 1.374", "0.00 | 0.00 | 0.000 | 0.747", "0.25 | 0.63 | 0.054 | 0.439", "0.50 | 1.26 | 0.214 | 0.204", "0.75 | 1.90 | 0.476 | 0.053", "1.00 | 2.53 | 0.837 | 0.000", "1.41 | 3.57 | 1.634 | 0.164", "1.77 | 4.48 | (2.528) | 0.630", "2.12 | 5.36 | (3.473) | 1.434", "2.46 | 6.21 | – | 2.641"]}, "host_crystal": {"primitive_cell_Å": ["0.0000 1.7799 -1.7799", "-1.7799 -1.7799 0.0000", "0.0000 1.7799 1.7799"], "supercell_matrix": [[-3, 0, 3], [-3, 0, -3], [-3, -6, -3]], "nearest_image_Å": 10.7, "means_over_directions_in_r²SCAN": {"optical_permittivity": 5.78, "static_permittivity": 5.78}, "masses_of_one_band_and_valley_in_HSE06": {"electron": {"density_of_states": 0.48, "harmonic_mean": 0.37}, "hole": {"density_of_states": 0.61, "harmonic_mean": 0.33}}}, "run_times": ["HSE06 relaxation and search for lower electronic states in our DFT code, 3 runs (216 atoms): 30 to 33 s each on one H100.", "HSE06 in our DFT code: both charges' relaxations, the points of both curves, and the searches for lower electronic states (216 atoms): 223 s on one H100.", "HSE06 relaxation of the perfect supercell, and band edges in the primitive cell, in our DFT code (216 atoms): 11 s on one H200.", "HSE06 electron–phonon couplings with the band edges in our DFT code (216 atoms): 157 s on one H100.", "DD-r²SCAN in our DFT code: both charges' relaxations, the points of both curves, and the searches for lower electronic states (216 atoms): 296 s on one H100.", "DD-r²SCAN relaxation of the perfect supercell, and band edges in the primitive cell, in our DFT code (216 atoms): 16 s on one H200.", "HISS in our DFT code: both charges' relaxations, the points of both curves, and the searches for lower electronic states (216 atoms): 261 s on one H100.", "HISS relaxation of the perfect supercell, and band edges in the primitive cell, in our DFT code (216 atoms): 32 s on one H200.", "r²SCAN in our DFT code: both charges' relaxations, the points of both curves, and the searches for lower electronic states (216 atoms): 1,273 s on 32 vCPUs (Intel Xeon 6975P-C).", "r²SCAN relaxation of the perfect supercell, and band edges in the primitive cell, in our DFT code (216 atoms): 22 s on 32 vCPUs (AMD EPYC)."]}